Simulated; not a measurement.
{"formula": "Eu3GaO6", "space_group": "Cmc2_1", "property": "magnetic ground state among collinear orders", "method": {"name": "r²SCAN", "program": "dft", "known_error": "On compounds whose moments are Eu's in our tests, it told rightly whether a magnet has a net moment or is an antiferromagnet in 40 of 65, gave a net moment to 25 of the 51 antiferromagnets, and gave moments to all 6 that have no magnetic order. Its competing phases and elements may have used one too. Put on one zero, their energies agreed within 0.13 meV per atom in nine of ten, but about one magnetic run in fifty ended in another state."}, "notes": ["The moments are spins alone, and a site's is that within a sphere whose radius is about 0.4 of its atom's shortest bond.", "A label such as Eu1 counts that element's sites, in the structure's order.", "r²SCAN puts Eu's filled 4f levels too high, which narrows the gap of a compound of divalent Eu or closes it, and its volume can be 5% too small. It also binds trivalent Eu too weakly, by about 0.6 eV for each Eu atom beyond its usual error, in our test against measurement.", "Beside the open 4f shell of trivalent Ce, Eu or Yb, the gap in r²SCAN usually opens at the 4f levels, and was 4 to 8 times too narrow in our tests on five oxides."], "caution": "Some of these results are doubtful; see the notes after them.", "structure": {"cell": {"a": 9.028, "b": 11.371, "c": 5.489}, "sites": [["Eu", "4a", 0, 0.1053, 0], ["Eu", "8b", 0.1928, 0.3939, 0.0399], ["Ga", "4a", 0, 0.308, 0.5778], ["O", "4a", 0, 0.2859, 0.247], ["O", "4a", 0, 0.4581, 0.7134], ["O", "8b", 0.1542, 0.237, 0.7517], ["O", "8b", 0.1597, 0.0156, 0.2725]], "relaxed_in": "r²SCAN", "starting_structure": "a measured one from the Crystallography Open Database"}, "values": {"magnetic_order": "ferromagnetic", "kind_of_order_is_decided_in_this_method": true, "net_moment_μB_per_formula_unit": 18.0, "magnetisation_T": 1.49, "site_moments_μB": {"Eu1": 5.96, "Eu2": 5.94, "O1": -0.06, "O2": -0.05, "O3": -0.06, "O4": -0.13}, "list_of_orders": [{"order": "parallel spins", "energy_meV_per_magnetic_atom": 0}, {"order": "spins opposed in all of the Eu2–Eu2 pairs at 3.48 Å, none of the Eu1–Eu1 pairs at 3.64 Å, half of the Eu1–Eu2 pairs at 3.72 Å, half of the Eu2–Eu2 pairs at 4.39 Å and all at 5.05 Å", "energy_meV_per_magnetic_atom": 3.6}, {"order": "spins opposed in none of the Eu2–Eu2 pairs at 3.48 Å, none of the Eu1–Eu1 pairs at 3.64 Å, all of the Eu1–Eu2 pairs at 3.72 Å, all of the Eu2–Eu2 pairs at 4.39 Å and none at 5.05 Å", "energy_meV_per_magnetic_atom": 4.3}]}, "ground_state": {"method": "r²SCAN", "program": "dft", "energy_above_hull_meV_per_atom": 0}, "notes_on_the_results": {"notes": ["By their coarse meshes of k-points, the list's energies can be several meV off.", "Its Eu has a moment of about 6 μB, which marks it as trivalent, or nearly so. The real trivalent ion has no moment in its ground state, since its orbital moment, which is left out here, cancels its spin. r²SCAN also puts its one empty majority-spin 4f level at or just above the Fermi level, which closes any real gap or makes it far too narrow.", "The pairs that O bridges at over 140° are Eu–O–Eu at 5.05 Å (152°).", "This is the lowest state found from 20 collinear starts. The list's distances and energies, per Eu, are from rougher runs with fewer k-points, on the structure relaxed from parallel spins. With the full k-points, and relaxed only where that promised a gain, the best other state lies 3.7 meV per Eu higher. The list leaves out further states, from +5.8 up."]}}